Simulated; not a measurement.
{"formula": "Rb2Zn3GeP4", "space_group": "C222", "property": "Bader charges", "method": {"name": "r²SCAN, with Bader's analysis of the density", "program": "our DFT code", "known_error": "In our tests on over 100 crystals, our DFT code's and VASP's mean charges of an element differed by 0.01 e in the median, and by about 0.3 e at most, in perchlorates, where our DFT code's match a calculation with all the electrons."}, "notes": ["A Bader charge is not an oxidation state: in a salt it's usually smaller, and in an alloy it also counts how the atoms share the space.", "Our own script averages the atoms' charges, and gives any maximum of the density on a bond between two like atoms of a non-metal or metalloid to those atoms."], "caution": "The crystal's structure or ground state is in some doubt; see the notes after the results.", "values": {"mean_charges_e": {"Rb": 0.8, "Zn": 0.64, "Ge": 0.7, "P": -1.06}, "mean_basin_volumes_Å3": {"Rb": 27.5, "Zn": 13.7, "Ge": 15.3, "P": 29.7}}, "structure": {"cell": {"a": 5.648, "b": 14.449, "c": 5.642}, "sites": [["Rb", "4k", 0.25, 0.25, 0.2477], ["Zn", "2a", 0, 0, 0], ["Zn", "2b", 0, 0.5, 0], ["Zn", "2c", 0.5, 0, 0.5], ["Ge", "2d", 0, 0, 0.5], ["P", "8l", 0.2396, 0.0985, 0.7395]], "relaxed_in": "r²SCAN", "starting_structure": "a calculated one, made by putting other elements into a structure from the Materials Project or the Crystallography Open Database and relaxing it with the learned potential PET-OMat"}, "ground_state": {"method": "r²SCAN", "program": "our DFT code", "energy_above_hull_meV_per_atom": 40, "magnetic_order": "none"}, "notes_on_the_results": {"notes": ["The remaining notes are on the crystal's structure and ground state.", "In r²SCAN, a gap as narrow as this crystal's is often half the real one, or less."]}, "run_times": {"this_property": ["Our DFT code, r²SCAN single point with Bader charges (10 atoms, 160 k-points): 24 s on 4 vCPUs (AMD EPYC)."]}}